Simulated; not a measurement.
{"formula": "Na2MnSnCl6", "space_group": "R3", "property": "Mössbauer parameters", "of": {"nucleus": "119Sn"}, "method": {"name": "r²SCAN+rVV10", "program": "dft", "known_error": "In our tests its isomer shifts missed 27 measured ones by 0.12 mm/s on average, and its splittings were typically a quarter off, and too large for tin(II)."}, "notes": ["The parameters are for atoms at rest. Velocities are for the γ ray of 23.87 keV. They are calculated without the U, on the structure and in the magnetic order that r²SCAN+U+rVV10 gave. The splitting has the sign of eQVzz, for the excited level's tabulated quadrupole moment Q of −132 mb (Stone, IAEA, INDC(NDS)-0833, 2021).", "The hyperfine field rests on the calculated magnetic order, leaves out its orbital and dipolar parts, and isn't given as a value. At Sb in Pd₂MnSb it was 15% too large (Phys. Rev. C 13, OSTI 7362589).", "The isomer shift is against CaSnO₃ or SnO₂, from the density at the nucleus by a straight line that is fitted to the measured shifts of 27 sites. How well it ranks similar crystals hasn't been tested.", "Spin–orbit coupling is left out, which can move the gradients at and beside Sn. In our tests it moved some heavy elements' by next to nothing, and Bi's in Bi₂Se₃ by over half.", "The gradients are those of the magnetic state, whose order, uneven filling of the orbitals or slight distortion can give a site a gradient or an asymmetry that the structure's symmetry forbids.", "The remaining notes are on the crystal's structure and ground state.", "In our tests on five chlorides and bromides, the gap in r²SCAN with a U was up to 1.5 eV too narrow.", "With spin–orbit coupling a gap in r²SCAN+U+rVV10 is usually too narrow, so it needn't be nearer the real one than the gap without.", "r²SCAN+U+rVV10 can choose the wrong magnetic order, or give one to a crystal that really has none."], "values": {"sites": {"Sn": {"isomer_shift_mm_per_s": 4.36, "quadrupole_splitting_mm_per_s": -0.08, "Vzz_1e21_V_per_m2": 0.92, "asymmetry": 0.09, "Vzz_axis": "along c", "contact_hyperfine_field_T": null}}}, "structure": {"cell": {"a": 6.839, "c": 18.466}, "sites": [["Na", "3a", 0, 0, 0], ["Na", "3a", 0, 0, 0.4922], ["Mn", "3a", 0, 0, 0.6921], ["Sn", "3a", 0, 0, 0.1969], ["Cl", "9b", 0.0062, 0.363, 0.4278], ["Cl", "9b", 0.041, 0.6682, 0.2688]], "relaxed_in": "r²SCAN+U+rVV10 (U = 1.7 eV on Mn)", "starting_structure": "a calculated one from the Alexandria database"}, "ground_state": {"method": "r²SCAN+U+rVV10", "program": "dft", "energy_above_hull_meV_per_atom": 39, "magnetic_order": "antiferromagnetic"}, "notes_on_the_results": {"notes": ["At Sn the calculation gives a contact hyperfine field of size 0.5 T.", "By Löwdin's projections, Sn's valence shell holds 1.94 s and 1.30 p electrons, of which the p orbital along the axis of Vzz holds 0.43 electrons, and the two across it 0.44 each on average. These counts move charge from anions to cations, so they compare only between sites with like neighbours, and to about 0.03 electron. In our tests an imbalance of under 0.2 electron followed the gradient poorly. In a few test crystals an s electron was worth about +3.6 mm/s of shift, and a p electron −0.4."]}, "run_times": {"this_property": ["r²SCAN+rVV10 single point, 2 runs (20 atoms, spin-polarised): 15 s (24 k-points) and 56 s (90 k-points) on 16 vCPUs (Intel Xeon).", "r²SCAN+rVV10 single point with electric field gradients (20 atoms, 90 k-points, spin-polarised): 2.8 min on 16 vCPUs (Intel Xeon).", "r²SCAN+rVV10 single point (20 atoms, 90 k-points, spin-polarised): 2.6 min on 16 vCPUs (Intel Xeon).", "Together these used 1.8 vCPU-hours."]}}